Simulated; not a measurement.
{"formula": "LiZrPd", "space_group": "P4/nmm", "property": "electric field gradients and quadrupole couplings", "method": {"name": "r²SCAN", "program": "our DFT code", "known_error": "In our tests on 74 crystals, 83 quadrupole couplings of various elements lay typically 10% from the measured ones, and within 25% four times in five, though small ones can be far off."}, "notes": ["The gradients are for atoms at rest. Vzz is the tensor's principal value of largest size. A coupling is the size of eQVzz/h, for the isotope's tabulated quadrupole moment Q (Stone, IAEA, INDC(NDS)-0833, 2021).", "The gradient at Pd is what is left of large parts that cancel. In our repeats of gradients over 0.3 × 10²¹ V/m² that passed our other checks, our DFT code's and VASP's sizes differed by over a quarter at 3 of 36 sites of Pd and 12 of 55 of Pt."], "caution": "Some of these results are doubtful; see the notes after them.", "structure": {"origin_choice": 2, "cell": {"a": 3.325, "c": 9.514}, "sites": [["Li", "2c", 0.25, 0.25, 0.0727], ["Zr", "2c", 0.25, 0.25, 0.3896], ["Pd", "2c", 0.25, 0.25, 0.7687]], "relaxed_in": "r²SCAN", "starting_structure": "a guess, made by putting other elements into another crystal's structure, and relaxing or resizing it with learned potentials"}, "values": {"sites": {"Li": {"Vzz_1e21_V_per_m2": -0.02}, "Zr": {"Vzz_1e21_V_per_m2": 3.38, "asymmetry": 0.0, "isotope": "91Zr", "quadrupole_coupling_size_MHz": 14.4, "highest_NQR_line_MHz": 4.31}, "Pd": {"Vzz_1e21_V_per_m2": -6.46, "asymmetry": 0.0, "isotope": "105Pd", "quadrupole_coupling_size_MHz": 103, "highest_NQR_line_MHz": 30.9}}}, "ground_state": {"method": "r²SCAN", "program": "our DFT code", "energy_above_hull_meV_per_atom": 0, "magnetic_order": "none"}, "notes_on_the_results": {"notes": ["At Zr and Pd, a coarser mesh of k-points may change the gradient by up to a quarter, or by 0.04 × 10²¹ V/m² where it is small.", "At Li the asymmetry comes out as 0.00, with Vzz along c (along its bonds to Pd and Zr), and 7Li's coupling and highest NQR line as 0.022 and 0.011 MHz. Only Vzz is given as a value, and it shows only that the gradient is near zero, since in a metal so small a one may be mostly the k-mesh's noise."]}, "run_times": {"this_property": ["Our DFT code, r²SCAN single point with electric field gradients (6 atoms, 3,888 k-points): 11 s on 16 vCPUs (Intel Xeon).", "Our DFT code, r²SCAN single point with electric field gradients (6 atoms, 1,800 k-points): 8 s on 4 vCPUs (AMD EPYC).", "Together these used 3.5 vCPU-minutes."]}}